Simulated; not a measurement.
{"formula": "MnGa4Al", "space_group": "I4/mcm", "property": "altermagnetism and spin splitting", "method": {"name": "r²SCAN", "program": "dft", "known_error": "Its classing of a given order agreed with a second analysis for all 137 antiferromagnets in our tests, so it is as sure as the calculated order and structure."}, "notes": ["In the calculated order, spins are opposed in all of the Mn–Mn pairs at 4.49 Å and in none at 4.93 Å. The real crystal's pattern can be another.", "The remaining notes are on the crystal's structure and ground state.", "r²SCAN can give a metal moments that are too large, or that the real one lacks, and can choose the wrong order."], "values": {"is_altermagnet": false, "largest_spin_moment_within_a_sphere_μB": 2.76}, "structure": {"cell": {"a": 6.353, "c": 9.857}, "sites": [["Mn", "4a", 0, 0, 0.25], ["Ga", "16l", 0.1581, 0.6581, 0.1418], ["Al", "4c", 0, 0, 0]], "relaxed_in": "r²SCAN", "starting_structure": "a calculated one from the Alexandria database"}, "ground_state": {"method": "r²SCAN", "program": "dft", "energy_above_hull_meV_per_atom": 83, "magnetic_order": "antiferromagnetic"}, "notes_on_the_results": {"notes": ["It isn't an altermagnet, since a translation takes one spin's atoms to the other's, which makes the two spins' bands the same at every k-point. None of the orders that were searched is one."]}}